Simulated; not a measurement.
{"formula": "CdSnP2", "space_group": "I-42d", "property": "relaxed structure and ground state", "method": {"name": "PBE0", "program": "dft", "in_general": "The crystal is relaxed with density functional theory in a plane-wave PAW code, using PBE0, a hybrid functional with a quarter of exact exchange, with spin. DFT starts from a learned potential's guess (PET-MAD or PET-OMat) where that lies near the starting structure, and from the starting structure too where the guess goes far. A few collinear magnetic orders are tried wherever a moment survives, and the relaxation keeps the starting symmetry unless such an order lowers it. All this is at 0 K, for perfectly ordered crystals, without zero-point energy, spin–orbit coupling, a Hubbard U or long-range dispersion forces. Here r²SCAN relaxes each crystal first and searches its magnetic orders. PBE0 then relaxes it again on a coarser k-mesh, and its energy is corrected to the usual mesh by the change that r²SCAN shows between the two. In HSE06, where we tested it, that leaves an error of about 2 meV per atom in an insulator, and up to 20 in a metal. Where both functionals give a crystal no moments and a gap of over 0.15 eV, and r²SCAN shows that the coarser mesh displaces its structure, that is corrected in the same way.", "caveats": ["PBE0 is meant for wide gaps. In our tests, those that it put under 5 eV were 0.5 eV too wide on average, though ZnO's and AgCl's were a little too narrow."]}, "values": {"volume_Å3_per_atom": 25.41, "density_g_per_cm3": 4.79, "formation_energy_eV_per_atom": -0.171, "band_gap_eV": 1.78, "least_direct_gap_eV": 1.78, "magnetic_order": "none"}, "structure": {"cell": {"a": 5.927, "c": 11.573}, "sites": [["Cd", "4a", 0, 0, 0], ["Sn", "4b", 0, 0, 0.5], ["P", "8d", 0.2592, 0.25, 0.125]], "relaxed_in": "PBE0", "starting_structure": "a calculated one from the Materials Project", "before_relaxation": {"space_group": "I-42d", "cell": {"a": 5.931, "c": 11.618}, "sites": [["Cd", "4a", 0, 0, 0], ["Sn", "4b", 0, 0, 0.5], ["P", "8d", 0.2582, 0.25, 0.125]]}}, "notes_on_the_results": {"notes": ["Relaxed CdSnP₂: space group I-42d, 8 atoms in the primitive cell, 25.41 Å³ per atom, 4.79 g/cm³", "Neighbours: Cd has 4 P at 2.58 Å [CdP₄ tetrahedron]. Sn has 4 P at 2.51 Å [SnP₄ tetrahedron]. P has 2 Sn at 2.51 Å and 2 Cd at 2.58 Å.", "Formation energy: −0.171 eV per atom, from hcp Cd (space group P6_3/mmc), grey Sn (space group Fd-3m) and black P (space group Cmce; measured enthalpies usually start from red P or else from white P, which lies higher).", "Magnetism: no moments.", "r²SCAN had relaxed the crystal to 25.52 Å³ per atom.", "Band gap (PBE0): 1.78 eV, direct, at Γ. On this structure r²SCAN's gap is 0.82 eV, and direct. PBE0 is meant for wide gaps. In our tests, those that it put under 5 eV were 0.5 eV too wide on average, though ZnO's and AgCl's were a little too narrow."]}, "run_times": {"this_calculation": ["r²SCAN single point, 5 runs (8 atoms): from 5 s (75 k-points) to 19 s (75 k-points, spin-polarised) on 4 vCPUs (AMD EPYC), summing to 50 s.", "r²SCAN relaxation (8 atoms, 5×5×5 k-mesh, 4 steps): 35 s on 4 vCPUs (Intel Xeon).", "PBE0 relaxation (8 atoms, 75 k-points, 4 steps): 3.0 min on 16 vCPUs (Intel Xeon).", "r²SCAN single point with band energies, 2 runs (8 atoms, 147 k-points): 7 s (bands at 3 k-points) and 17 s (bands at 70 k-points) on 4 vCPUs (AMD EPYC).", "PBE0 single point (8 atoms, 75 k-points): 55 s on 16 vCPUs (AMD EPYC).", "Together these used 69 vCPU-minutes."]}}